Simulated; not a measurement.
{"formula": "LaAgHg", "space_group": "P-6m2", "property": "optical response and colour of a metal", "method": {"name": "r²SCAN", "program": "dft", "known_error": "In our tests on 21 metals, its reflectance near 633 nm missed the measured one by 4 percentage points in the median, but by 19 to 28 in copper, TiN and AuAl₂, and in an earlier test by 38 in VN."}, "notes": ["The spectrum is that of independent particles, without local fields or spin–orbit coupling. The free electrons' damping isn't calculated, but taken as 0.1 eV. The transitions between bands are smeared by 0.1 eV, and their lifetimes, which would smooth peaks and dips, are left out.", "A reflectance is a flat surface's at normal incidence, and the colour is that of its mirror reflection in daylight. They and ε are means over polarisations. The film is free-standing and has that mean ε, and the sunlight is AM1.5G. The sphere is far smaller than the wavelength, and a value for a range is a mean over photon energy.", "r²SCAN puts the filled d bands of Ag too high, so any transitions from them begin too low, in a true metal by some tenths of an eV. r²SCAN misplaces the f levels of La, so the transitions from or to them are unreliable.", "The lowest plasmon is taken as the first energy at which ε₁ rises through zero with an ε₂ under 2, or under 5 if that zero is sharp. The strongest peak of energy loss can lie far higher. Over 8 eV ε₁ often grazes zero, so the plasmon can be many eV wide, and another zero could have counted. Its energy hasn't been tested against measurement."], "values": {"unscreened_plasma_energy_of_free_electrons_eV": 4.16, "least_unscreened_plasma_energy_over_polarisations_eV": 3.73, "polarisation_of_plasmon_and_onset": "across c", "lowest_plasmon_eV": 10.73, "interband_onset_eV": null, "reflectance_percent": {"450 nm": 48, "550 nm": 61, "633 nm": 72, "650 nm": 73}, "permittivity_at_633_nm": {"ε1": -13, "ε2": 12}, "interband_ε2": {"0.5 eV": 71, "0.75 eV": 58, "1 eV": 41, "1.25 eV": 28, "1.5 eV": 26, "2 eV": 11, "3 eV": 8.4, "5 eV": 5.9}, "plasmonic_quality_−ε1/ε2_at_633_nm": 1.1, "colour_CIELAB": {"L*": 83, "a*": 5, "b*": 13, "C*": 14}, "sunlight_absorbed_by_an_opaque_piece_percent": 35, "daylight_through_a_10_nm_film_percent": 40, "width_of_hyperbolic_range_eV": 0.0, "absorption_of_a_small_sphere_in_water_um2_per_um3": {"400 to 700 nm": 27, "700 to 1350 nm": 4.6}, "mean_interband_ε2_from_800_to_2500_nm": 44}, "structure": {"cell": {"a": 4.926, "c": 3.621}, "sites": [["La", "1a", 0, 0, 0], ["Ag", "1d", "1/3", "2/3", 0.5], ["Hg", "1f", "2/3", "1/3", 0.5]], "relaxed_in": "r²SCAN", "starting_structure": "a calculated one from the Alexandria database"}, "ground_state": {"method": "r²SCAN", "program": "dft", "energy_above_hull_meV_per_atom": 0, "magnetic_order": "none"}, "notes_on_the_results": {"notes": ["The free electrons' plasma energy is 4.16 eV (4.4 across c and 3.7 along c). The plasmon is given for light polarised across c, where the crystal conducts best. That polarisation's ε₁ first rises through zero at 3.43 eV, but with an ε₂ of 5.2 that is too damped to count as a plasmon. The lowest zero that is sharp, or has little loss, is the plasmon at 10.73 eV.", "Up to 8 eV, the mean ε₂ of the transitions between bands has local peaks of 71 at 0.5 eV and 7.9 at 5.5 eV. For light polarised across c, the ε₂ of the transitions between bands is already over 1 at 0.3 eV, the lowest energy that is looked at, so no onset is given. A clear window, in which it stays under 1 just above the plasmon, is looked for only where the plasmon lies under 5 eV.", "Between 0.5 and 5 eV, a small sphere of it in water absorbs with its most prominent peak at 4.64 eV, where its cross-section for each volume is 74 μm² per μm³ and ε is −1.7 + 4.3i for the polarisation that absorbs most. The sphere's plasmon needs ε₁ near −3.5 and a small ε₂.", "From 3.43 eV to 4.51 eV, ε₁ is negative for one polarisation and positive for another, and that is the widest of several such stretches. But to count as hyperbolic it has to be larger in size than ε₂ in both, and no such range is 0.05 eV wide. Within that stretch it comes nearest at 3.84 eV, where ε is 1.4 + 6.0i across c and −2.8 + 4.3i along c."]}, "run_times": {"this_property": ["r²SCAN single point with independent-particle optics (3 atoms, 972 k-points, 60 bands, k·p interpolation between the k-points): 51 s on 4 vCPUs (Intel Xeon)."]}}